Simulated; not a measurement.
{"formula": "BaMo2O2(P2O7)2", "space_group": "P2_1/c", "property": "a calculation that gave no result", "of": {"calculation": "magnetocrystalline anisotropy", "settings": {"functional": "r2SCAN", "self-consistent": false}}, "method": {"name": "magnetocrystalline anisotropy, for the crystal as relaxed in r²SCAN+U (U = 2.7 eV on Mo)", "program": "dft"}, "notes": ["The remaining notes are on the crystal's structure and ground state.", "A real form can lie above another if it is made at high pressure or temperature. DFT can also misrank two forms, as r²SCAN puts rutile above anatase, and hcp Co above bcc.", "The gap in r²SCAN+U may be too narrow, but a U on Mo or W can also open a gap in a crystal that is really a metal.", "r²SCAN+U can choose the wrong magnetic order, or give one to a crystal that really has none.", "A U can give moments to a compound with one d electron that really has none, as it does the metal SrVO₃, and VO₂, whose ions really pair."], "caution": "The crystal's structure or ground state is in some doubt; see the notes after the results.", "structure": {"cell": {"a": 6.482, "b": 12.419, "c": 9.184, "beta": 123.85}, "sites": [["Ba", "2a", 0, 0, 0], ["Mo", "4e", 0.4601, 0.1895, 0.6601], ["P", "4e", 0.1238, 0.6931, 0.9338], ["P", "4e", 0.3447, 0.5556, 0.2499], ["O", "4e", 0.1547, 0.211, 0.6627], ["O", "4e", 0.1802, 0.5297, 0.3086], ["O", "4e", 0.1824, 0.5863, 0.0459], ["O", "4e", 0.1884, 0.6719, 0.8001], ["O", "4e", 0.2753, 0.7165, 0.5594], ["O", "4e", 0.326, 0.1542, 0.4516], ["O", "4e", 0.4664, 0.1474, 0.1517], ["O", "4e", 0.4938, 0.5387, 0.7419]], "relaxed_in": "r²SCAN+U (U = 2.7 eV on Mo)", "starting_structure": "a measured one from the Crystallography Open Database"}, "ground_state": {"method": "r²SCAN+U", "program": "dft", "energy_above_hull_meV_per_atom": 6, "magnetic_order": "antiferromagnetic", "kind_of_order_is_decided_in_this_method": false}, "notes_on_the_results": {"notes": ["The anisotropy is not settled, since second variation couldn't be solved, and self-consistent runs alone aren't made for an order of so low a symmetry. The finest k-mesh has 18 points, with a smearing of 0.05 eV.", "The remaining notes are on the crystal's structure and ground state.", "The crystal lies 6 meV per atom above another structure of this formula, one from the Materials Project in space group P2_1/c too but with its atoms arranged differently.", "The magnetic order is undecided, since the lowest states are too close to rank with confidence.", "The gap depends on the order: in r²SCAN+U and on the same k-points, another state, with a net moment of 1.0 μB per formula unit, has a gap that is 0.06 eV narrower."]}, "run_times": {"this_calculation": ["r²SCAN single point with force-theorem magnetic anisotropy, stopped by an error (46 atoms, 18 k-points, spin-polarised): 3.1 min on 16 vCPUs (AMD EPYC).", "r²SCAN single point (46 atoms, 18 k-points, spin-polarised): 75 s on 16 vCPUs (AMD EPYC).", "pymatgen, Ewald sums of magnetic dipoles: 1 s on 4 vCPUs (AMD EPYC).", "Together these used 70 vCPU-minutes."]}}